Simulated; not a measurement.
{"formula": "V6CrMn", "space_group": "Amm2", "property": "plasma frequency and Fermi velocity", "method": {"name": "r²SCAN", "program": "The DFT code and BoltzTraP2 26.3.1", "known_error": "In our tests on 28 metals, its plasma frequencies missed the measured ones by 13% in the median and were mostly too high, most of all in the magnets Fe and FeSn, at 1.7 and 2.6 times the measured."}, "notes": ["BoltzTraP2 interpolated the bands from 822 irreducible k-points. The sums over the Fermi surface are at 300 K, without spin–orbit coupling. The plasma frequency is Drude's, unscreened. All electrons are taken to have one mean free path λ, which isn't calculated. Correlations that make electrons heavier are left out.", "These are the figures of the magnetic order that is given, and can change much with that order.", "The remaining notes are on the crystal's structure and ground state.", "r²SCAN puts the magnetic metals Cr, Fe and Co too low in energy beside many of their compounds, so one that has been made can seem unstable, most of all where that element is among its competing phases.", "r²SCAN can give a metal moments that are too large, or that the real one lacks, and can choose the wrong order."], "structure": {"cell": {"a": 4.175, "b": 5.946, "c": 8.347}, "sites": [["V", "2a", 0, 0, 0], ["V", "2b", 0.5, 0, 0.2304], ["V", "4d", 0, 0.2458, 0.7406], ["V", "4e", 0.5, 0.2448, 0.4893], ["Cr", "2a", 0, 0, 0.4893], ["Mn", "2b", 0.5, 0, 0.7401]], "relaxed_in": "r²SCAN", "starting_structure": "a calculated one from the Alexandria database"}, "values": {"plasma_frequency_eV": 5.12, "rms_fermi_velocity_1e5_m_per_s": 3.94, "resistivity_times_mean_free_path_1e-16_ohm_m2": 8.56, "lowest_plasma_frequency_eV": 4.75, "highest_plasma_frequency_eV": 5.54, "resistivity_times_mean_free_path_along_best_axis_1e-16_ohm_m2": 7.0, "resistivity_times_mean_free_path_along_worst_axis_1e-16_ohm_m2": 9.89, "spin_polarisation_of_current_percent": 37}, "ground_state": {"method": "r²SCAN", "program": "dft", "energy_above_hull_meV_per_atom": 30, "magnetic_order": "ferrimagnetic"}, "notes_on_the_results": {"notes": ["The plasma frequency is 5.54 eV along b, 5.04 along c and 4.75 along a, with a root mean square of 5.12.", "The resistivity times λ is 7.00 × 10⁻¹⁶ Ω m² along b, 9.40 along c and 9.89 along a, with a harmonic mean of 8.56.", "The mean plasma frequency is 4.24 eV for the majority spin and 2.87 eV for the minority spin, which add in squares. In these sums the two spins have 0.37 and 0.47 states per eV and atom, with root-mean-square velocities of 4.90 and 2.96 × 10⁵ m/s. With one relaxation time, the current's spin polarisation is 37%, in favour of the majority spin."]}, "run_times": {"this_property": ["r²SCAN single point with band energies, 6 runs (8 atoms, 864 k-points, spin-polarised): from 27 s (bands at 320 k-points) to 79 s (bands at 411 k-points) on 16 vCPUs, summing to 5.4 min.", "BoltzTraP2, band interpolation and Boltzmann transport, 3 runs (8 atoms): from 9 s (20 bands, 128 irreducible k-points) to 15 s (21 bands, 822 irreducible k-points) on 4 vCPUs (Intel Xeon), summing to 35 s.", "Together these used 89 vCPU-minutes."]}}